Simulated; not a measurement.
{"step": "Ir(hfac)(CO)2* → Ir(hfac)(CO)* + CO*", "abbreviations": {"hfac": "hexafluoroacetylacetonate, C5HO2F6"}, "face": "Ir(111)", "about": "Part of a network of reactions for the thermal atomic layer deposition of Ir on itself. The slab was cut from the crystal at rev-vdW-DF2's lattice (a = 3.859 Å), and is 11.1 Å thick, with its lowest 67% of atoms held. In rev-vdW-DF2's tests of this slab with Cl, CO and an adatom, a finer k-mesh than the energies' moved an energy of adsorption by up to 0.02 eV (1.0%), a wider cell (where the site was the same) by 0.05 eV (2.3%), and more held layers by 0.06 eV (2.9%), where the percentages are of those energies' mean size.", "method": "Plane-wave PAW DFT in our DFT code. rev-vdW-DF2 made the structures and vibrations, from starts that learned potentials proposed, and r²SCAN+rVV10, optB88-vdW and RPBE are single points on those structures. optB88-vdW is close kin to rev-vdW-DF2, so their agreement shows little, and RPBE has no dispersion, so it binds large fragments too weakly. A star marks what is adsorbed. Each fragment is alone in its cell on a clean face, where a film that grows is crowded and rough. Energies are electronic, with no zero-point energy unless they say so. The slab is Ir150, with its lowest 100 atoms held, in a cell of 1.61 nm² by 30 Å, with a dipole correction. Its k-mesh is 2×2 shifted for structures and 3×3 shifted for energies, which are extrapolated from a Gaussian smearing of 0.2 eV. Each energy had a search for lower electronic states. rev-vdW-DF2's also tested for a magnet, and the other methods have spin only where it found one. Wavenumbers are with the slab held still, so by the reduced mass the stretch of a bond to one of its atoms is too low, by up to about half where that atom is much the lighter. Reactants and products are each at their lowest found, and apart, from runs that aren't among those timed here. For a metal complex that any cycle doses, a whole silane, H2, O2, O3 and N2O, that is only among the forms in which it lands from the gas. Free molecules and solids were relaxed in rev-vdW-DF2 too, in cells and meshes of their own, and each method has one cutoff for them and the slab. Atoms count as bonded within 1.22 times the sum of their covalent radii plus 0.1 Å, and hollows of different stacking aren't told apart.", "search": "The learned potential PET-MAD began 18 scans and 40 guesses with the bonds half made, and refined the lowest, which it also tried at 24 other places. Another learned potential climbed from 32 copies of the lowest tops. DFT tried 2 of the lowest paths, and a lower one may exist. Moves between sites and conformers are taken to be faster than the step. One calculator jumped between all these structures, which is the likely cause of any warning on its trajectory's energy.", "known_errors": ["Against 15 barriers of small molecules on Ru, Rh, Ir and NiAl, derived from measurements (three are those of functionals that match molecular beams, one of them RPBE), the mean absolute error was 0.41 eV (46% of the mean size) in rev-vdW-DF2, 0.50 (55%) in r²SCAN+rVV10, 0.35 (39%) in optB88-vdW and 0.16 (18%) in RPBE. On average rev-vdW-DF2 put the 7 from the gas 0.56 eV (77%) too low, the 5 splittings on the surface 0.29 eV (31%) too low and the 3 recombinations 0.28 eV (22%) too high. In rev-vdW-DF2, 29 differences between them of over 0.2 eV (0.87 on average) were 58% off, and 86% had the right sign. So rev-vdW-DF2 missed our pass mark (0.2 eV and 25%, with differences under 50% off and 85% right in sign). RPBE met it. Trends between faces are barely tested. No measured case had a halogen, a precursor or a large ligand, or was on Mo or a silicide.", "In all 26 whole reactions that were checked against tabulated enthalpies (of metal halides, carbonyls and RuO₄), all four methods put the way from the gaseous precursor to the film too far uphill, by a mean 1.6 to 1.9 eV a molecule (47% to 57% of the mean size). Their spread doesn't show this error, and how it's shared among the steps is unknown.", "A random 162 steps were searched again on PET-MAD alone, about three times as hard and from another seed. In rev-vdW-DF2 its top was over 0.1 eV lower (about 14% of a typical barrier) in 24, and that much higher in 11. Only 10 of the lower ones were converged saddles that lead to the products, and those were at most 0.5 eV lower.", "As a test of the program alone, VASP made r²SCAN+rVV10 single points on the same structures for 1099 steps of smaller fragments without spin. Its barriers differed from our DFT code's by a mean 0.004 eV (0.6% of their mean size), and by at most 0.03."], "outcome": "The top is a saddle that was converged on DFT's forces, with a negative curvature along its mode. DFT relaxations from its two sides gave the structures before and after it. Those could stop at 0.05 eV/Å, so either may be a shelf and no true minimum.", "top_above_the_reactants_eV": {"rev-vdW-DF2": 0.32, "r²SCAN+rVV10": 0.28, "optB88-vdW": 0.3, "RPBE": 0.22, "range": "0.10 eV, 36% of their mean size (0.04 eV without RPBE)"}, "top_above_the_free_molecule_eV": {"rev-vdW-DF2": -2.53, "r²SCAN+rVV10": -3.34, "optB88-vdW": -2.54, "RPBE": 0.15, "range": "3.49 eV, 163% of their mean size (0.81 eV without RPBE)", "signs": "differ, but only by RPBE's"}, "reaction_energy_eV": {"rev-vdW-DF2": -0.17, "r²SCAN+rVV10": -0.23, "optB88-vdW": -0.2, "RPBE": -0.38, "range": "0.21 eV, 86% of their mean size (0.06 eV without RPBE)", "signs": "agree"}, "rates": {"about": "By transition-state theory, at kT/h over the highest in free energy of the top and the two sides, with no tunnelling, diffusion or count of equivalent paths. Where two fragments meet, a constant is per site, and is to be multiplied by both coverages. The adsorbate's atoms vibrate harmonically on a rigid slab, with imaginary modes and those under 50 cm⁻¹ raised to that, which understates the entropy of what is loosely bound.", "°C": [200, 300, 400], "forward": {"rev-vdW-DF2_zero_point_change_to_the_top_eV": 0.01, "rev-vdW-DF2_prefactor_over_the_top_at_300_°C_per_s": "1.4e+13", "log10_rate_constant_per_s": {"rev-vdW-DF2": [9.6, 10.3, 10.7], "r²SCAN+rVV10": [10.1, 10.6, 11.0], "optB88-vdW": [9.8, 10.4, 10.8], "RPBE": [10.7, 11.1, 11.4], "range": [1.1, 0.8, 0.7], "range_without_RPBE": [0.5, 0.3, 0.3]}}, "backward": {"rev-vdW-DF2_zero_point_change_to_the_top_eV": -0.02, "rev-vdW-DF2_prefactor_over_the_top_at_300_°C_per_s": "2.0e+12", "log10_rate_constant_per_s": {"rev-vdW-DF2": [7.3, 8.2, 8.8], "r²SCAN+rVV10": [7.1, 8.0, 8.7], "optB88-vdW": [7.1, 8.0, 8.7], "RPBE": [6.0, 7.1, 7.9], "range": [1.3, 1.1, 0.9], "range_without_RPBE": [0.2, 0.2, 0.1]}}, "from_the_gas": {"about": "Of an ideal gas that is trapped at every collision, and then either leaves or takes this step, on 15 sites a nm².", "collisions_per_site_and_s_at_10_Pa": [3800.0, 3400.0, 3200.0], "log10_chance_per_collision": {"rev-vdW-DF2": [0.0, 0.0, 0.0], "r²SCAN+rVV10": [0.0, 0.0, 0.0], "optB88-vdW": [0.0, 0.0, 0.0], "RPBE": [-8.2, -7.9, -7.6], "range": [8.2, 7.9, 7.6], "range_without_RPBE": [0.0, 0.0, 0.0]}}}, "in_rev-vdW-DF2": {"apart": {"Ir(hfac)(CO)2*": "Ir to 3 Ir; C to 1 Ir (×4)", "Ir(hfac)(CO)*": "Ir to 3 Ir; O to 1 Ir; C to 1 Ir (×2)", "CO*": "C to 1 Ir"}, "along_the_path": {"before": {"eV_against_the_top_on_the_structures_mesh": -0.21, "parting_Ir1–C2_Å": 2.15, "bonded": "Ir to 2 Ir; C to 1 Ir (×3); O to 1 Ir"}, "top": {"eV_against_the_top_on_the_structures_mesh": 0.0, "parting_Ir1–C2_Å": 2.92, "bonded": "Ir to 3 Ir; C to 1 Ir (×3); O to 1 Ir"}, "after": {"eV_against_the_top_on_the_structures_mesh": -0.19, "parting_Ir1–C2_Å": 3.3, "bonded": "Ir to 3 Ir; C to 2 Ir; O to 1 Ir; C to 1 Ir (×2)"}}, "at_the_top": {"bonds_to_the_slab_Å": {"Ir1–Ir(s)": [2.59, 2.77, 3.01], "C2–Ir(s)": [1.88], "O6–Ir(s)": [2.07], "C7–Ir(s)": [2.17], "C8–Ir(s)": [2.21]}, "own_bonds_Å": {"C2–O3": 1.17, "Ir1–C4": 1.82, "C4–O5": 1.16, "Ir1–O6": 2.13, "O6–C7": 1.43, "C7–C8": 1.51, "C8–C10": 1.44, "Ir1–O11": 2.04, "C10–O11": 1.26, "C10–C12": 1.55, "C12–F13": 1.35, "C12–F14": 1.35, "C12–F15": 1.35, "C7–C16": 1.54, "C16–F17": 1.36, "C16–F18": 1.35, "C16–F19": 1.35}, "bader_charge_e": -0.65, "bader_charges_e": {"Ir1": 0.7, "C2": 0.89, "O3": -1.08, "C4": 0.96, "O5": -1.09, "O6": -0.96, "C7": 0.39, "C8": -0.09, "C10": 0.81, "O11": -1.03, "C12": 1.79, "F13": -0.64, "F14": -0.61, "F15": -0.62, "C16": 1.75, "F17": -0.61, "F18": -0.64, "F19": -0.64}, "work_function_eV": {"clean": 5.75, "with_it": 5.84}, "d_band_centre_of_the_bonded_atoms_when_clean_eV": -2.13, "largest_move_of_a_slab_atom_Å": 0.33, "wavenumbers_cm-1": "138i 33 45 49 54 55 62 65 75 86 94 97 124 146 170 188 207 233 245 266 281 339 371 391 441 448 464 475 499 501 506 518 545 555 568 586 633 674 696 742 777 851 890 983 1017 1059 1093 1103 1117 1128 1177 1206 1362 1482 1924 1990 2981", "structure_Å": "Ir1 0.00 0.00 2.34; C2 2.82 0.66 1.91; O3 3.28 0.72 2.98; C4 0.00 1.73 2.91; O5 0.01 2.79 3.37; O6 0.20 -2.10 2.02; C7 -0.83 -3.09 2.07; C8 -2.20 -2.49 2.18; H9 -2.96 -3.26 2.33; C10 -2.46 -1.36 3.05; O11 -1.67 -0.45 3.42; C12 -3.85 -1.22 3.71; F13 -4.75 -2.11 3.22; F14 -3.73 -1.44 5.04; F15 -4.35 0.02 3.53; C16 -0.48 -4.02 3.25; F17 -0.50 -3.30 4.41; F18 -1.38 -5.01 3.38; F19 0.75 -4.56 3.14; Ir(s) 0.46 -1.81 -0.02; Ir(s) -0.97 0.62 0.02; Ir(s) 1.80 0.60 0.32; Ir(s) -0.92 -4.10 0.15; Ir(s) -2.39 -1.78 0.10"}}, "notes": ["Whatever has over nine atoms other than H is in a wider cell than the rest. Each energy is taken against its own cell's clean slab."], "run_times": ["a search for a fragment's poses with the learned potential PET-MAD (169 atoms): 2,943 s on 16 vCPUs (AMD EPYC).", "a search for a step's saddles with the learned potential PET-MAD (169 atoms): 1,190 s on 16 vCPUs (AMD EPYC).", "rev-vdW-DF2 search for a saddle and its ends in our DFT code, with the learned potential PET-MAD choosing the steps (169 atoms): 2,309 s on 16 vCPUs (AMD EPYC).", "rev-vdW-DF2 relaxation of a slab in our DFT code (150 atoms): 177 s on 16 vCPUs (AMD EPYC).", "a run of our DFT code that needed more memory, 2 runs (150 to 169 atoms): 260 to 350 s each on 16 vCPUs (AMD EPYC).", "rev-vdW-DF2 single point on a slab in our DFT code, with a search for lower electronic states, 2 runs (150 to 169 atoms): 962 to 2,262 s each on 32 vCPUs (AMD EPYC, Intel Xeon).", "r²SCAN+rVV10 single point on a slab in our DFT code, with a search for lower electronic states, 2 runs (150 to 169 atoms): 475 to 680 s each on 16 vCPUs (AMD EPYC).", "optB88-vdW single point on a slab in our DFT code, with a search for lower electronic states, 2 runs (150 to 169 atoms): 189 to 513 s each on 16 vCPUs (AMD EPYC, Intel Xeon).", "RPBE single point on a slab in our DFT code, with a search for lower electronic states, 2 runs (150 to 169 atoms): 123 to 257 s each on 16 vCPUs (AMD EPYC, Intel Xeon).", "rev-vdW-DF2 single point on a slab in our DFT code, with a search for lower electronic states (150 atoms): 111 s on 16 vCPUs (AMD EPYC).", "searches for saddles and their ends with a learned potential, and not DFT (169 atoms): 29 s on one shared H100.", "rev-vdW-DF2 force constants of an adsorbate by finite differences in our DFT code, 4 runs (169 atoms): 1,903 to 9,225 s each on 16 vCPUs (AMD EPYC, Intel Xeon)."]}